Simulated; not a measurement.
{"formula": "Mn2Pt5In", "space_group": "Pbam", "property": "plasma frequency and Fermi velocity", "method": {"name": "r²SCAN", "program": "The DFT code and BoltzTraP2 26.3.1", "known_error": "In our tests on 28 metals, its plasma frequencies missed the measured ones by 13% in the median and were mostly too high, most of all in the magnets Fe and FeSn, at 1.7 and 2.6 times the measured."}, "notes": ["BoltzTraP2 interpolated the bands from 2550 irreducible k-points. The sums over the Fermi surface are at 300 K, without spin–orbit coupling. The plasma frequency is Drude's, unscreened. All electrons are taken to have one mean free path λ, which isn't calculated. Correlations that make electrons heavier are left out.", "These are the figures of the magnetic order that is given, and can change much with that order.", "The remaining notes are on the crystal's structure and ground state.", "r²SCAN can give a metal moments that are too large, or that the real one lacks, and can choose the wrong order."], "caution": "The crystal's structure or ground state is in some doubt; see the notes after the results.", "values": {"plasma_frequency_eV": 3.97, "rms_fermi_velocity_1e5_m_per_s": 5.93, "resistivity_times_mean_free_path_1e-16_ohm_m2": 20.4, "lowest_plasma_frequency_eV": 3.88, "highest_plasma_frequency_eV": 4.04, "resistivity_times_mean_free_path_along_best_axis_1e-16_ohm_m2": 18.4, "resistivity_times_mean_free_path_along_worst_axis_1e-16_ohm_m2": 22.0, "spin_polarisation_of_current_percent": 60}, "structure": {"cell": {"a": 5.585, "b": 11.083, "c": 4.034}, "sites": [["Mn", "4g", 0.2137, 0.1359, 0], ["Pt", "2b", 0, 0, 0.5], ["Pt", "4g", 0.2322, 0.38, 0], ["Pt", "4h", 0.0299, 0.7481, 0.5], ["In", "2d", 0, 0.5, 0.5]], "relaxed_in": "r²SCAN", "starting_structure": "a calculated one from the Alexandria database"}, "ground_state": {"method": "r²SCAN", "program": "dft", "energy_above_hull_meV_per_atom": 15, "magnetic_order": "ferromagnetic", "kind_of_order_is_decided_in_this_method": false}, "notes_on_the_results": {"notes": ["The plasma frequency is 4.04 eV along b, 4.00 along c and 3.88 along a, with a root mean square of 3.97.", "The resistivity times λ is 18.4 × 10⁻¹⁶ Ω m² along c, 21.1 along a and 22.0 along b, with a harmonic mean of 20.4.", "The mean plasma frequency is 3.56 eV for the majority spin and 1.77 eV for the minority spin, which add in squares. In these sums the two spins have 0.18 and 0.08 states per eV and atom, with root-mean-square velocities of 6.39 and 4.75 × 10⁵ m/s. With one relaxation time, the current's spin polarisation is 60%, in favour of the majority spin.", "The remaining notes are on the crystal's structure and ground state.", "The magnetic order is undecided, since the lowest states are too close to rank with confidence."]}, "run_times": {"this_property": ["r²SCAN single point with band energies, 26 runs (16 atoms, 360 k-points, spin-polarised): from 32 s (bands at 243 k-points) to 1.9 min (bands at 255 k-points) on 16 vCPUs, summing to 27 min.", "BoltzTraP2, band interpolation and Boltzmann transport, 5 runs (16 atoms, 16 bands): from 10 s (64 irreducible k-points) to 74 s (2,550 irreducible k-points) on 4 vCPUs (AMD EPYC), summing to 2.4 min.", "Together these used 7.3 vCPU-hours."]}}